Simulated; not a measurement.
{"title": "H(g) + Cl* → HCl(g), at a surface Si atom on Cl-covered Si(001)-2×1, with one Ge atom just under the site", "sort": "abstraction by a radical", "process": "epitaxy on Si from the vapour, or its doping, pretreatment or contamination", "equation": "H(g) + Cl* → HCl(g)", "surface": "Cl-covered Si(001)-2×1, with one Ge atom just under the site: rows of dimers, eight to a cell. Each dangling bond bears Cl. The site is a surface Si atom. In the equation, * marks a group on the surface.", "molecules": ["atomic hydrogen"], "series": [{"series": "abstraction by a radical, as a guest atom changes (reaction: H(g) + Cl* → HCl(g); crystal: Si; face: (001)-2×1; cover of the other sites: Cl; at a surface Si atom)", "what_changes": "a guest atom", "here": "with one Ge atom just under the site"}], "method": {"slab": "The slab has 7 atomic layers, and was built at the bulk's r²SCAN+rVV10 lattice constants. Its lowest two layers are held, as is the underside's ending of H. The top's reconstruction and cover were chosen, and weren't tested against others. For this record DFT relaxed all but the 64 held atoms of the slab's 160 (GeSi₁₁₁H₃₂Cl₁₆), in a periodic cell of 15.37 by 15.37 Å at 90° (2.36 nm²) that is 25 Å high.", "dft": "Plane-wave PAW DFT in our DFT code, with a cutoff of 510 eV (around which the plane waves fade out), the single k-point (0.25, 0.25), Gaussian smearing of 0.02 eV and a dipole correction. Each gas is one molecule in a box, at the same cutoff. Structures were converged on r²SCAN+rVV10's own forces, to 0.03 eV/Å unless a doubt says otherwise, by our optimiser, in which a learned potential only chooses the next point. Each energy is then a single point with a search for lower electronic states, magnetic ones included. The values in HSE06-D3(BJ), rev-vdW-DF2 and RPBE are such single points on r²SCAN+rVV10's structures, and not those methods' own minima or saddles. RPBE has no dispersion term, so can put a state that dispersion binds, as it does a large adsorbed molecule, far too high. The values on a finer k-mesh are single points on the same structures. VASP 6.6.1 repeated r²SCAN+rVV10's single points, with its own PAW datasets and a cutoff of 600 eV.", "search": "Paths were searched with the potential PET-MAD (PET-MAD-S 1.6, learned from r²SCAN without spin), with D3(BJ) added. From 1 choice of reacting atoms it relaxed 80 poses with the bonds half made, tried to climb from 16 of them to saddles, and drove the bonds from 10 other starts, and found 10 paths, repeats included. One of the lowest paths was then tried in DFT. Each saddle has a negative curvature in DFT, and was followed down on both sides. A lower path, or another reaction altogether, may exist. Any barrier between the gas and the path's start wasn't searched for in DFT.", "clusters": "A value “on a cluster” is the slab's in HSE06-D3(BJ), plus the named method's less HSE06-D3(BJ)'s on H10ClGeSi3, which is cut from each structure around the reacting atoms, with H on its 9 cut bonds. A gas is its own cluster. Those runs are our DFT code's, all-electron and scalar-relativistic, with the functionals in x2c-TZVPPall with added diffuse functions, and with no counterpoise correction. CCSD(T) is on restricted Hartree–Fock orbitals, with a frozen core and frozen natural orbitals, in x2c-TZVPPall, and MP2 adds the step to x2c-QZVPPall with diffuse functions, without extrapolating. Whatever the cluster leaves out, such as most of a molecule's binding by dispersion, stays the hybrid's. As a test of the cut, the change from r²SCAN+rVV10 to HSE06-D3(BJ) in the barrier differs by 0.00 eV between cluster and slab, or 1% of that value.", "zero_point_terms": "They are harmonic, from the vibrations of 6 atoms at and around the reacting bonds, with all the others held. Each is for r²SCAN+rVV10's own states, and needn't suit a method whose value is between others.", "warnings": "The optimiser's points go through the program's interface for dynamics, which can warn of a trajectory's energy whenever the search jumps to an unrelated structure. A real change of electronic state at a given structure shows against its single point, and is then listed as a doubt."}, "known_errors": ["This sort of step missed our check against measurements. Against 3 measured activation energies for an H atom to take hydrogen from silicon or diamond, with zero-point terms added and the lowest of our mechanisms for each, r²SCAN+rVV10 was off by 0.15 eV on average (131% of their mean size), and too low in each. Most of that error is diamond's, as silicon has almost no barrier.", "In 94 random steps of this kind, a second search with two to four times the tries found a path more than 0.1 eV lower, or one with no barrier, in 6, where barriers averaged 1.0 eV. Six slower ones hadn't ended, and neither search can find a mechanism that wasn't among its routes.", "On our structures, mostly of non-metals, VASP's single points repeated 133 of r²SCAN+rVV10's barriers to 0.008 eV on average (1% of their mean size), and 159 reaction energies to 0.012 eV (1%). A finer k-mesh moved such values by under 0.01 eV on average (under 1%), and by 0.17 eV at most.", "Energies are electronic ones, extrapolated to no smearing, with no zero-point, thermal or entropy terms and no spin–orbit coupling. They hold for this slab and coverage, and the slab's size wasn't varied for this case."], "reacting_bonds": {"site_and_mechanism": "the radical bonds to the Cl atom", "bonds_to_form": ["H161–Cl159"], "bonds_to_break": ["Si11–Cl159"]}, "outcome": "One saddle was found on the path.", "values": [{"quantity": "barrier", "definition": "The energy of the saddle less that of intermediate 1.", "eV": {"r²SCAN+rVV10": 0.24, "CCSD(T) on a cluster": 0.53, "HSE06-D3(BJ)": 0.36, "rev-vdW-DF2": 0.13, "RPBE": 0.21, "ωB97M-V on a cluster": 0.52, "r²SCAN+rVV10 on a finer k-mesh": 0.24, "r²SCAN+rVV10 in VASP": 0.24}, "agreement": "The slab's 3 methods with dispersion span 0.23 eV, or 96% of r²SCAN+rVV10's value.", "zero_point_term_to_add_eV": {"r²SCAN+rVV10": 0.0}}, {"quantity": "saddle's energy from the gas", "definition": "The energy of the saddle less that of the reactants apart. It's negative where the saddle lies below the gas's level.", "eV": {"r²SCAN+rVV10": 0.19, "CCSD(T) on a cluster": 0.51, "HSE06-D3(BJ)": 0.35, "rev-vdW-DF2": 0.08, "RPBE": 0.26, "ωB97M-V on a cluster": 0.54, "r²SCAN+rVV10 on a finer k-mesh": 0.19, "r²SCAN+rVV10 in VASP": 0.19}, "agreement": "The slab's 3 methods with dispersion agree on the sign, and span 0.27 eV, or 142% of r²SCAN+rVV10's value. RPBE, without dispersion, has the same sign as r²SCAN+rVV10.", "zero_point_term_to_add_eV": {"r²SCAN+rVV10": 0.02}}, {"quantity": "reverse barrier", "definition": "The energy of the saddle less that of the path's end.", "eV": {"r²SCAN+rVV10": 0.73, "CCSD(T) on a cluster": 1.06, "HSE06-D3(BJ)": 0.89, "rev-vdW-DF2": 0.77, "RPBE": 0.91, "ωB97M-V on a cluster": 1.02, "r²SCAN+rVV10 on a finer k-mesh": 0.73, "r²SCAN+rVV10 in VASP": 0.74}, "agreement": "The slab's 3 methods with dispersion span 0.16 eV, or 22% of r²SCAN+rVV10's value.", "zero_point_term_to_add_eV": {"r²SCAN+rVV10": -0.15}}, {"quantity": "largest rise", "definition": "Each method's own largest rise from one state to a later one, between the reactants and the products, among the states that it calculated. In r²SCAN+rVV10 it's from intermediate 1 to the saddle.", "eV": {"r²SCAN+rVV10": 0.24, "CCSD(T) on a cluster": 0.53, "HSE06-D3(BJ)": 0.36, "rev-vdW-DF2": 0.21, "RPBE": 0.26, "ωB97M-V on a cluster": 0.54, "r²SCAN+rVV10 on a finer k-mesh": 0.24, "r²SCAN+rVV10 in VASP": 0.24}, "agreement": "The slab's 3 methods with dispersion span 0.15 eV, or 62% of r²SCAN+rVV10's value.", "zero_point_term_to_add_eV": {"r²SCAN+rVV10": 0.0}}, {"quantity": "adsorption energy", "definition": "The energy of intermediate 1 less that of the reactants apart. It's negative where the gas binds, before it reacts. Only places near the reacting sites were searched.", "eV": {"r²SCAN+rVV10": -0.05, "CCSD(T) on a cluster": -0.01, "HSE06-D3(BJ)": -0.02, "rev-vdW-DF2": -0.05, "RPBE": 0.05, "ωB97M-V on a cluster": 0.02, "r²SCAN+rVV10 on a finer k-mesh": -0.05, "r²SCAN+rVV10 in VASP": -0.05}, "agreement": "The slab's 3 methods with dispersion agree on the sign, and span 0.03 eV. RPBE, without dispersion, has the opposite sign to r²SCAN+rVV10.", "zero_point_term_to_add_eV": {"r²SCAN+rVV10": 0.02}}, {"quantity": "reaction energy", "definition": "The energy of the products apart less that of the reactants apart. It's negative where the step releases energy. The surface after was relaxed from this path's end, and may not be in its lowest form.", "eV": {"r²SCAN+rVV10": -0.35, "CCSD(T) on a cluster": -0.35, "HSE06-D3(BJ)": -0.31, "rev-vdW-DF2": -0.48, "RPBE": -0.7, "ωB97M-V on a cluster": -0.27, "r²SCAN+rVV10 on a finer k-mesh": -0.35, "r²SCAN+rVV10 in VASP": -0.35}, "agreement": "The slab's 3 methods with dispersion agree on the sign, and span 0.17 eV, or 49% of r²SCAN+rVV10's value. RPBE, without dispersion, has the same sign as r²SCAN+rVV10.", "zero_point_term_to_add_eV": {"r²SCAN+rVV10": 0.14}}, {"quantity": "reaction energy before anything leaves", "definition": "The energy of the path's end less that of the reactants apart.", "eV": {"r²SCAN+rVV10": -0.55, "CCSD(T) on a cluster": -0.54, "HSE06-D3(BJ)": -0.55, "rev-vdW-DF2": -0.69, "RPBE": -0.65, "ωB97M-V on a cluster": -0.48, "r²SCAN+rVV10 on a finer k-mesh": -0.55, "r²SCAN+rVV10 in VASP": -0.54}, "agreement": "The slab's 3 methods with dispersion agree on the sign, and span 0.14 eV, or 25% of r²SCAN+rVV10's value. RPBE, without dispersion, has the same sign as r²SCAN+rVV10.", "zero_point_term_to_add_eV": {"r²SCAN+rVV10": 0.17}}, {"quantity": "desorption energy of what leaves", "definition": "The energy of the products apart less that of the path's end. It includes the surface's relaxation afterwards, and no barrier to it was searched for.", "eV": {"r²SCAN+rVV10": 0.19, "CCSD(T) on a cluster": 0.19, "HSE06-D3(BJ)": 0.24, "rev-vdW-DF2": 0.21, "RPBE": -0.06, "ωB97M-V on a cluster": 0.22, "r²SCAN+rVV10 on a finer k-mesh": 0.19, "r²SCAN+rVV10 in VASP": 0.19}, "agreement": "The slab's 3 methods with dispersion agree on the sign, and span 0.05 eV, or 26% of r²SCAN+rVV10's value. RPBE, without dispersion, has the opposite sign to r²SCAN+rVV10.", "zero_point_term_to_add_eV": {"r²SCAN+rVV10": -0.03}}], "rate_constants": {"about": "log₁₀ of rates in s⁻¹ over one saddle at one site, by harmonic transition-state theory. Each takes its method's energies, and r²SCAN+rVV10's quantum vibrations of the atoms that the zero-point terms cover, with those under 50 cm⁻¹ raised to that. The spread is that of the methods with dispersion. It isn't the whole error, since tunnelling, other paths, anharmonic motion and the other atoms' entropy are left out. None is given where a barrier is too low for the theory, or from a molecule that the method binds by under 3kT. They haven't been checked against measurements, and aren't rates of growth or etching.", "tables": [{"of": "From the gas over the saddle. It's for a free site and an ideal gas at 1 Torr, and holds while adsorbed molecules mostly desorb again. None is given where they would mostly fill the site.", "rates": [{"celsius": 400, "log10_per_second": {"r²SCAN+rVV10": 4.4, "CCSD(T) on a cluster": 2.0, "HSE06-D3(BJ)": 3.2, "rev-vdW-DF2": 5.3, "RPBE": 3.9, "ωB97M-V on a cluster": 1.8}, "spread_in_decades": 3.5}, {"celsius": 600, "log10_per_second": {"r²SCAN+rVV10": 4.8, "CCSD(T) on a cluster": 2.9, "HSE06-D3(BJ)": 3.9, "rev-vdW-DF2": 5.4, "RPBE": 4.4, "ωB97M-V on a cluster": 2.8}, "spread_in_decades": 2.6}, {"celsius": 800, "log10_per_second": {"r²SCAN+rVV10": 5.0, "CCSD(T) on a cluster": 3.5, "HSE06-D3(BJ)": 4.3, "rev-vdW-DF2": null, "RPBE": 4.7, "ωB97M-V on a cluster": 3.4}}, {"celsius": 1000, "log10_per_second": {"r²SCAN+rVV10": 5.2, "CCSD(T) on a cluster": 3.9, "HSE06-D3(BJ)": 4.6, "rev-vdW-DF2": null, "RPBE": 4.9, "ωB97M-V on a cluster": 3.8}}]}, {"of": "Backwards from the path's end over the saddle. The molecule can desorb instead, so this doesn't rank gases by how readily they react.", "rates": [{"celsius": 400, "log10_per_second": {"r²SCAN+rVV10": null, "CCSD(T) on a cluster": null, "HSE06-D3(BJ)": 6.7, "rev-vdW-DF2": 7.6, "RPBE": null, "ωB97M-V on a cluster": 5.7}}]}]}, "notes": ["Where two minima follow each other on the path, the saddle between them wasn't located. They can differ in conformation or in bonding."], "states": {"about": "All of these are r²SCAN+rVV10's, unless a key names another method. An atom's number is its place in the cell, and a bonded neighbour is any atom within about 1.3 times the sum of the covalent radii, which at a saddle can be a mere contact. Energies count from the surface before the step, with any arriving gas far away. An imaginary wavenumber is from DFT's curvature along a direction that the optimiser's model gave, so its size is a lower limit. Stiff vibrations are the harmonic ones above 1300 cm⁻¹, of the atoms around the reacting bonds alone. Bader's charges are left out where their basins were doubtful, and on a slab with covalent bonds between like atoms, where their signs can mislead. Löwdin's are on another scale, and are too positive by the electrons that their orbitals miss, as their mean shows. Atoms' moments are Hirshfeld's. A slab's gap and edges are those of the whole thin slab at its k-points, surface states and underside included, so they aren't the material's own. Those points omit Γ, so they can overstate even the slab's gap, and serve only to compare states. Where a molecule has no bound empty level, its LUMO is a state of its box. The dipole is the whole cell's, and is positive where its positive end is on top.", "in_order": [{"state": "the surface before the step", "is": "a minimum", "lengths_Å": {"Si11–Cl159": 2.06}, "bonded_neighbours_Å": {"Si11": "Cl159 2.06, Si27 2.35, Si12 2.42, Ge23 2.39", "Cl159": "Si11 2.06"}, "loewdin_charges_e": {"Si11": 0.4, "Cl159": -0.19, "mean of all atoms": 0.04}, "gap_eV": {"r²SCAN+rVV10": 1.84, "HSE06-D3(BJ)": 2.31}, "band_edges_from_the_vacuum_eV": {"r²SCAN+rVV10": {"highest_filled": -6.37, "lowest_empty": -4.52}, "HSE06-D3(BJ)": {"highest_filled": -6.71, "lowest_empty": -4.4}}, "dipole_e_Å": -1.18}, {"state": "the arriving gas", "is": "an atom of H", "bonded_neighbours_Å": {"H161": "none"}, "loewdin_charges_e": {"H161": 0.0, "mean of all atoms": 0.0}, "moments_muB": {"molecule": 1.0, "H161": 1.0}}, {"state": "the path's start", "is": "a minimum", "energy_eV": -0.04, "lengths_Å": {"H161–Cl159": 3.03, "Si11–Cl159": 2.06}}, {"state": "intermediate 1", "is": "a minimum", "energy_eV": -0.05, "lengths_Å": {"H161–Cl159": 2.9, "Si11–Cl159": 2.06}, "bonded_neighbours_Å": {"Si11": "Cl159 2.06, Si27 2.35, Si12 2.42, Ge23 2.39", "Cl159": "Si11 2.06", "H161": "none"}, "loewdin_charges_e": {"Si11": 0.4, "Cl159": -0.19, "H161": 0.0, "mean of all atoms": 0.04}, "moments_muB": {"cell": 1.0, "H161": 0.92}, "gap_eV": {"r²SCAN+rVV10": 1.84, "HSE06-D3(BJ)": 2.31}, "dipole_e_Å": -1.19}, {"state": "the saddle", "is": "a saddle", "energy_eV": 0.19, "lengths_Å": {"H161–Cl159": 1.67, "Si11–Cl159": 2.21}, "angles_deg": {"Si11–Cl159–H161": 171}, "imaginary_wavenumber_per_cm": 692, "bonded_neighbours_Å": {"Si11": "Cl159 2.21, Si27 2.35, Si12 2.41, Ge23 2.39", "Cl159": "H161 1.67, Si11 2.21", "H161": "Cl159 1.67"}, "loewdin_charges_e": {"Si11": 0.28, "Cl159": -0.14, "H161": 0.06, "mean of all atoms": 0.04}, "moments_muB": {"cell": 1.0, "H161": 0.51, "Si11": 0.18, "Cl159": 0.15}, "gap_eV": {"r²SCAN+rVV10": 1.52, "HSE06-D3(BJ)": 1.9}, "dipole_e_Å": -1.16}, {"state": "the path's end", "is": "a minimum", "energy_eV": -0.55, "lengths_Å": {"H161–Cl159": 1.29, "Si11–Cl159": 3.42}, "stiff_vibrations_per_cm": [2853], "bonded_neighbours_Å": {"Si11": "Si27 2.34, Si12 2.39, Ge23 2.38", "Cl159": "H161 1.29", "H161": "Cl159 1.29"}, "loewdin_charges_e": {"Si11": 0.08, "Cl159": -0.16, "H161": 0.26, "mean of all atoms": 0.04}, "moments_muB": {"cell": 1.0, "Si11": 0.55}, "gap_eV": {"r²SCAN+rVV10": 1.13, "HSE06-D3(BJ)": 1.45}, "dipole_e_Å": -1.17}, {"state": "the surface after the step", "is": "a minimum", "bonded_neighbours_Å": {"Si11": "Si27 2.34, Si12 2.40, Ge23 2.38"}, "loewdin_charges_e": {"Si11": 0.09, "mean of all atoms": 0.04}, "moments_muB": {"cell": 1.0, "Si11": 0.6}, "gap_eV": {"r²SCAN+rVV10": 1.24, "HSE06-D3(BJ)": 1.57}, "band_edges_from_the_vacuum_eV": {"r²SCAN+rVV10": {"highest_filled": -6.1, "lowest_empty": -4.86}, "HSE06-D3(BJ)": {"highest_filled": -6.36, "lowest_empty": -4.79}}, "dipole_e_Å": -1.14}, {"state": "the leaving gas", "is": "a molecule of HCl", "lengths_Å": {"H161–Cl159": 1.28}, "stiff_vibrations_per_cm": [2974], "bonded_neighbours_Å": {"Cl159": "H161 1.28", "H161": "Cl159 1.28"}, "loewdin_charges_e": {"Cl159": -0.19, "H161": 0.28, "mean of all atoms": 0.05}, "homo_lumo_gap_eV": {"r²SCAN+rVV10": 7.77, "HSE06-D3(BJ)": 8.29}}]}, "structures": {"about": "Positions in Å of the reacting groups and the atoms that hold them, with the vacuum along +z. The slab is periodic in its plane, so two bonded atoms may be printed a cell apart. The minima and saddles are r²SCAN+rVV10's.", "the path's start": "Si11 8.42 7.72 15.01; Si12 10.83 7.69 14.99; Ge23 7.76 5.76 13.80; Si27 7.78 9.62 13.77; Cl159 7.73 7.72 16.95; H161 5.93 7.70 19.38", "the saddle": "Si11 8.42 7.72 14.99; Si12 10.83 7.69 14.99; Ge23 7.76 5.76 13.80; Si27 7.78 9.62 13.77; Cl159 7.63 7.71 17.05; H161 6.81 7.61 18.50", "the path's end": "Si11 8.42 7.72 14.98; Si12 10.81 7.69 14.99; Ge23 7.76 5.76 13.80; Si27 7.78 9.61 13.77; Cl159 7.35 7.58 18.22; H161 6.17 7.57 17.71"}, "run_times": ["relaxations with the learned potential PET-MAD and D3(BJ) (160 atoms): 27 s on 8 vCPUs (AMD EPYC).", "search for the step's paths with the learned potential PET-MAD and D3(BJ) (161 atoms): 1,428 s on 16 vCPUs (AMD EPYC).", "r²SCAN+rVV10 relaxation in our DFT code, with the learned potential PET-MAD choosing the steps, 2 runs (159 to 160 atoms): 68 to 343 s each on 16 vCPUs (AMD EPYC).", "r²SCAN+rVV10 single point in our DFT code, with a search for lower electronic states, 6 runs (159 to 161 atoms): 167 to 442 s each on 16 vCPUs (AMD EPYC).", "r²SCAN+rVV10 relaxation of a molecule in our DFT code, with the learned potential PET-MAD choosing the steps, 2 runs (1 to 2 atoms): 25 to 35 s each on 8 vCPUs (AMD EPYC).", "r²SCAN+rVV10 single point of a molecule in our DFT code, with a search for lower electronic states, 4 runs (1 to 2 atoms): 24 to 39 s each on 8 vCPUs (AMD EPYC).", "r²SCAN+rVV10 search for saddles and their ends in our DFT code, with the learned potential PET-MAD choosing the steps (161 atoms): 3,911 s on 16 vCPUs (AMD EPYC).", "rev-vdW-DF2 single point of a molecule in our DFT code, with a search for lower electronic states, 2 runs (1 to 2 atoms): 10 to 17 s each on 8 vCPUs (AMD EPYC).", "RPBE single point of a molecule in our DFT code, with a search for lower electronic states, 2 runs (1 to 2 atoms): 7 to 11 s each on 8 vCPUs (AMD EPYC).", "HSE06-D3(BJ) single point of a molecule in our DFT code, with a search for lower electronic states, 2 runs (1 to 2 atoms): 8 to 17 s each on 8 vCPUs (AMD EPYC).", "rev-vdW-DF2 single point in our DFT code, with a search for lower electronic states (160 atoms): 120 s on 16 vCPUs (AMD EPYC).", "RPBE single point in our DFT code, with a search for lower electronic states (160 atoms): 94 s on 16 vCPUs (AMD EPYC).", "HSE06-D3(BJ) single point in our DFT code, with a search for lower electronic states (160 atoms): 25 s on one H200.", "r²SCAN+rVV10 single point in our DFT code, with a search for lower electronic states (160 atoms): 385 s on 32 vCPUs (AMD EPYC).", "rev-vdW-DF2 single points on 4 structures in our DFT code, with a search for lower electronic states (161 atoms): 834 s on 16 vCPUs (AMD EPYC).", "RPBE single points on 4 structures in our DFT code, with a search for lower electronic states (161 atoms): 513 s on 16 vCPUs (AMD EPYC).", "HSE06-D3(BJ) single points on 4 structures in our DFT code, with a search for lower electronic states (161 atoms): 95 s on one H200.", "r²SCAN+rVV10 single points on 4 structures in our DFT code, with a search for lower electronic states (161 atoms): 1,758 s on 60 vCPUs (Intel Xeon).", "r²SCAN+rVV10 force constants by finite differences in our DFT code, 5 runs (159 to 161 atoms): 499 to 1,568 s each on 16 vCPUs (AMD EPYC).", "r²SCAN+rVV10 force constants by finite differences in our DFT code, 2 runs (1 to 2 atoms): 24 to 37 s each on 8 vCPUs (AMD EPYC).", "single points of a molecule or a capped cluster in HSE06-D3(BJ), ωB97M-V, r²SCAN+rVV10, in a triple-zeta basis, in our DFT code, 7 runs (1 to 15 atoms): 3 to 21 s each on 8 vCPUs (AMD EPYC, Intel Xeon).", "CCSD(T) of a molecule or a capped cluster in a triple-zeta basis, with MP2 in a quadruple-zeta one, in our DFT code, 4 runs (14 to 15 atoms): 57 to 138 s each on 16 vCPUs (AMD EPYC, Intel Xeon).", "CCSD(T) of a molecule or a capped cluster in a triple-zeta basis, with MP2 in a quadruple-zeta one, in our DFT code, 3 runs (1 to 13 atoms): 2 to 115 s each on 8 vCPUs (AMD EPYC, Intel Xeon)."]}